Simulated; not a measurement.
{"formula": "CaCoNp2N4", "space_group": "Cmcm", "property": "relaxed structure and formation energy", "method": {"name": "r²SCAN", "program": "dft", "known_error": "On compounds of Pa to Cm in our tests, with or without rVV10, it missed over 50 measured formation enthalpies by 0.07 to 0.08 eV per atom and 147 volumes by 2.2% on average."}, "notes": ["A learned potential took the relaxation's first steps, and DFT finished it. No distortion of lower symmetry was looked for, except any that an order of spins or orbitals brings, so the crystal may be unstable against one.", "The values with spin–orbit coupling rest on a further run, with no atom moved and the spins started along c. All the others leave it out. With Pa to Cm we haven't tested the coupling's effect on the formation energy against measurement, and it can differ much between functionals and between programs.", "The hull is built from a list of measured and predicted phases of these elements, in the same method. Most of those were relaxed by a learned potential and then loosely by DFT, which in a few left the potential's cell as it was.", "In our tests the cohesive energies of 22 transition metals missed by 0.4 eV per atom on average, and a compound carries its elements' errors in proportion.", "In our tests the cohesive energies of Th to Cm missed by up to 1 eV per atom.", "The states at the Fermi level are averaged over about 0.1 eV.", "A label such as N1 counts that element's sites, in the structure's order.", "Our list of phases has no other structure of this formula, so none was compared.", "A partly filled 5f shell has several states in r²SCAN, and a calculation can end in one that is up to 0.1 eV per atom above the lowest, with another gap and another ranking of the magnetic orders. In our tests, r²SCAN's volumes for metals with moments on uranium, plutonium or americium ran from 6% too small to 15% too large.", "The moments on neptunium are the spins alone, without the orbital moment, which opposes the spin and is usually as large or larger. The real moments on neptunium, and their order, may be quite different, and in many such metals they vanish.", "Neptunium has no stable isotope, so this crystal is radioactive.", "DFT can miss strong correlation in the 5f bands of neptunium, so the real states at the Fermi level may be quite different.", "r²SCAN can give a metal moments that are too large, or that the real one lacks, and can choose the wrong order.", "r²SCAN puts the magnetic metals Cr, Fe and Co too low in energy beside many of their compounds, so this crystal's energy above the hull may be too high."], "caution": "Some of these results are doubtful; see the notes after them.", "values": {"formation_energy_eV_per_atom": -1.168, "energy_above_hull_meV_per_atom": 116, "cohesive_energy_eV_per_atom": 5.5, "band_gap_eV": 0.0, "states_at_fermi_level_per_eV_per_atom": 0.41, "unenhanced_sommerfeld_coefficient_mJ_per_K2_per_mol_of_atoms": 0.96, "density_g_per_cm3": 9.27, "volume_Å3_per_atom": 14.09, "magnetic_order": "ferrimagnetic", "kind_of_order_is_decided_in_this_method": true, "net_moment_μB_per_formula_unit": 3.0, "formation_energy_with_spin_orbit_eV_per_atom": -1.189, "band_gap_with_spin_orbit_eV": 0.0, "states_at_fermi_level_with_spin_orbit_per_eV_per_atom": 0.55, "dimensions_of_bonding": 3, "is_polar": false, "nearest_neighbours_Å": {"Co–N": 1.92, "Np–N": 2.26, "Ca–N": 2.49}, "neighbours": {"Ca": "8 N (2 at 2.49, 4 at 2.92 and 2 at 3.03 Å, the nearest two 89° apart) and 1 Co at 2.98 Å", "Co": "4 N (2 at 1.92 and 2 at 2.12 Å) and 4 Np at 2.83 Å [CoN₄ tetrahedron, uneven bonds, angles 108 to 116°]", "Np": "6 N at 2.26 to 2.38 Å, 2 Co at 2.83 Å and 5 Np (1 at 3.24 and 4 at 3.49 Å) [NpN₆ octahedron, angles 82 to 96°]", "N1": "4 Np at 2.38 Å and 2 Ca at 3.03 Å", "N2": "2 Co at 2.12 Å, 2 Np at 2.31 Å and 2 Ca at 2.49 Å", "N3": "1 Co at 1.92 Å, 3 Np (1 at 2.26 and 2 at 2.35 Å) and 2 Ca at 2.92 Å"}, "shortest_distances_of_other_pairs_Å": {"Ca–Ca": 3.49, "Co–Co": 3.49, "Ca–Np": 3.77}, "lowest_mixture_of_other_formulas": [{"formula": "Np16N25", "space_group": "R3", "share_of_atoms": 0.534, "formation_energy_eV_per_atom": -1.52, "structure_is_by_analogy": true}, {"formula": "Ca3NpN4", "space_group": "P2/c", "share_of_atoms": 0.333, "formation_energy_eV_per_atom": -1.419, "structure_is_from": "Alexandria"}, {"formula": "Co", "share_of_atoms": 0.125}, {"formula": "N2", "space_group": "Pa-3", "share_of_atoms": 0.008, "formation_energy_eV_per_atom": -0.016, "structure_is_from": "the Materials Project"}], "energy_above_that_mixture_meV_per_atom": 116}, "structure": {"cell": {"a": 3.489, "b": 11.358, "c": 11.378}, "sites": [["Ca", "4c", 0, 0.0924, 0.25], ["Co", "4c", 0, 0.8304, 0.25], ["Np", "8f", 0, 0.3696, 0.0581], ["N", "4a", 0, 0, 0], ["N", "4c", 0, 0.4359, 0.25], ["N", "8f", 0, 0.2597, 0.6073]], "relaxed_in": "r²SCAN", "before_relaxation": {"source": "a calculated one from the Alexandria database", "left_out_as_compressed": true, "compared_with": "the relaxed cell, which is over 3% larger"}}, "notes_on_the_results": {"notes": ["Through its 8 N, Ca shares faces with 2 Ca, edges with 3 Co and 10 Np, and corners with 2 Ca, 2 Co and 4 Np. Through its 4 N, Co shares edges with 3 Ca and 4 Np, and corners with 2 Ca, 2 Co (Co–N–Co 111°) and 2 Np. Through its 6 N, Np shares edges with 5 Ca, 2 Co and 5 Np, and corners with 2 Ca, 1 Co and 3 Np (Np–N–Np 142 to 180°).", "The formation energy is relative to fcc Ca, ferromagnetic fcc Co (lower in r²SCAN than its usual form), α-Np and N₂ molecules.", "Without a U, r²SCAN may turn an insulating nitride with moments into a metal: in our tests HSE06 opened a gap of over 0.3 eV in 12 of 40 such metals."]}, "run_times": {"relaxation_and_ground_state": ["The learned potential PET-OMat, first guess at the structure, which DFT may not use (16 atoms): 8 s on 4 vCPUs (Intel Xeon).", "r²SCAN single point, 2 runs (16 atoms): 46 s (48 k-points, spin-polarised) and 84 s (192 k-points, light settings) on 4 vCPUs.", "r²SCAN single point, 38 runs (spin-polarised): from 49 s (16 atoms, 192 k-points, light settings) to 35 min (16 atoms, 450 k-points) on 16 vCPUs, summing to 3.4 h.", "r²SCAN relaxation, 9 runs (spin-polarised): from 5.0 min (16 atoms, 80 k-points, 9 steps) to 97 min (16 atoms, 192 k-points, 26 steps) on 16 vCPUs (Intel Xeon), summing to 4.9 h.", "r²SCAN relaxation (16 atoms, 450 k-points, spin-polarised, 2 steps): 12 min on 32 vCPUs (AMD EPYC).", "r²SCAN relaxation, with its SCF unconverged, 4 runs (16 atoms, spin-polarised): from 4.0 min to 13 min (both of those: 192 k-points) on 16 vCPUs (Intel Xeon), summing to 34 min.", "r²SCAN relaxation, stopped by an error (16 atoms, 192 k-points, spin-polarised): 4.9 min on 16 vCPUs (Intel Xeon).", "r²SCAN single point with band energies, 2 runs (16 atoms, 450 k-points, spin-polarised): 2.4 min (bands at 16 k-points) and 2.8 min (bands at 206 k-points) on 16 vCPUs (Intel Xeon).", "r²SCAN single point with density of states (16 atoms, 96 k-points, 768-point k-mesh for the density of states, spin-polarised): 63 s on 16 vCPUs (Intel Xeon).", "r²SCAN+SOC single point with density of states (16 atoms, 96 k-points, 768-point k-mesh for the density of states): 7.2 min on 16 vCPUs (Intel Xeon).", "Together these used 152 vCPU-hours."]}}